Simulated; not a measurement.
{"material": "amorphous In₃₄Sn₂₉Zn₂₉Zr₈ oxide", "nominal_atomic_percent": {"In": 13.39, "O": 60.63, "Sn": 11.42, "Zn": 11.42, "Zr": 3.15}, "how_its_cells_were_made": "The learned potential PET-MAD-S 1.6 cooled 6 melts of about 104 atoms (starting temperature 3100 to 3900 K) at 69 to 86 K/ps, with its pressure corrected to DFT's, to 45% of their starting temperature, and then to 300 K in a few ps. VASP, in r²SCAN+rVV10 without spin, then relaxed each glass's atoms and volume at 0 K. Springs kept the hot anions from pairing. So fast a quench leaves more disorder than a real glass has, and the composition may really crystallise or unmix.", "cell": "Number 4 of 6. One cell's values scatter about the glass's.", "atoms_in_the_cell": {"In": 14, "O": 63, "Sn": 12, "Zn": 12, "Zr": 3}, "structure": {"method": "A learned potential's quench, last relaxed in r²SCAN+rVV10 by our DFT code.", "cubic_cell_side_angstrom": 10.909, "positions_angstrom": {"In": [[6.75, 10.3, 10.87], [10.4, 0.6, 4.72], [5.27, 9.86, 4.22], [4.47, 7.88, 0.75], [5.47, 9.75, 7.5], [1.55, 5.08, 7.22], [0.11, 7.8, 4.5], [2.25, 4.72, 1.24], [7.28, 7.36, 9.85], [7.31, 2.05, 5.69], [4.3, 5.32, 9.03], [8.08, 8.95, 5.54], [2.58, 2.34, 3.78], [8.48, 5.34, 5.05]], "O": [[7.22, 9.23, 3.64], [8.97, 3.51, 9.07], [1.57, 0.14, 0.14], [6.12, 8.4, 6.06], [6.05, 3.53, 5.0], [4.82, 8.14, 3.02], [7.05, 9.37, 8.98], [1.44, 10.04, 6.47], [9.86, 9.53, 4.39], [3.81, 1.76, 10.56], [6.68, 6.18, 4.35], [0.04, 5.93, 8.6], [0.17, 0.47, 2.67], [4.99, 0.38, 8.85], [6.33, 2.59, 7.59], [8.53, 1.38, 4.09], [5.77, 0.67, 3.08], [6.25, 1.54, 0.64], [0.34, 2.89, 10.85], [1.91, 8.8, 3.44], [0.74, 8.69, 8.8], [5.24, 6.94, 9.93], [9.34, 7.95, 9.97], [0.16, 4.42, 5.8], [9.35, 4.65, 3.32], [1.19, 6.27, 3.64], [1.22, 1.58, 5.23], [8.99, 5.39, 0.17], [3.3, 3.93, 7.67], [3.44, 7.55, 5.65], [6.67, 8.27, 0.84], [4.68, 10.24, 0.55], [9.54, 1.26, 6.68], [10.07, 0.22, 9.34], [8.99, 2.49, 1.25], [2.62, 8.68, 0.19], [1.25, 3.45, 2.61], [0.71, 5.93, 0.28], [7.1, 0.0, 6.37], [8.14, 6.27, 8.25], [9.21, 7.13, 5.73], [8.31, 10.67, 1.32], [7.6, 1.07, 9.56], [4.07, 3.17, 2.4], [8.4, 3.85, 6.43], [4.19, 10.4, 5.87], [2.98, 0.51, 2.65], [4.04, 5.36, 4.36], [3.75, 2.16, 5.47], [8.97, 7.4, 2.52], [9.31, 9.33, 7.27], [5.68, 5.35, 7.29], [2.65, 6.61, 8.35], [3.45, 6.3, 1.8], [6.91, 3.23, 2.57], [6.08, 4.05, 9.77], [0.72, 7.3, 6.47], [3.59, 9.23, 8.39], [10.83, 8.94, 1.26], [6.51, 5.61, 1.84], [2.24, 0.91, 8.35], [0.68, 3.47, 8.37], [2.93, 4.37, 10.29]], "Sn": [[1.55, 10.03, 1.87], [2.7, 0.74, 6.37], [5.47, 4.45, 3.32], [10.57, 4.52, 9.92], [7.34, 4.39, 8.12], [2.31, 8.28, 7.18], [8.25, 4.4, 1.68], [5.75, 2.08, 9.55], [7.6, 1.34, 2.32], [4.48, 1.28, 1.56], [3.08, 7.06, 3.67], [6.95, 7.44, 2.71]], "Zn": [[2.27, 2.77, 9.33], [1.65, 7.27, 10.02], [0.32, 4.56, 3.93], [10.24, 3.07, 7.02], [9.27, 9.43, 2.45], [4.72, 3.62, 6.42], [10.06, 7.05, 0.88], [5.28, 6.62, 5.87], [9.36, 1.9, 10.25], [10.48, 9.55, 10.38], [0.12, 2.04, 1.61], [0.57, 10.66, 8.13]], "Zr": [[8.45, 0.09, 7.98], [9.91, 7.45, 7.9], [3.22, 10.58, 9.93]]}}, "density": {"method": "The volume that VASP's r²SCAN+rVV10 gave after the learned potential's quench.", "known_error": "It was 4% from the measured density (root mean square) in 45 oxide glasses and dense films.", "g_per_cm3": 6.52}, "thermal_conductivity": {"method": "Calculated by the harmonic theory of Allen and Feldman, in r²SCAN+rVV10 without spin, by our plane-wave PAW DFT code. That relaxed the cell's atoms again at its volume, to 0.003 eV/Å, and found its force constants by perturbation theory, at 500 eV and Γ. They were interpolated to 4×4×4 wavevectors, with the long-ranged forces of the Born charges. A mode's diffusivity sums its couplings to the others by the heat flux, and we gave that sum's delta function a Gaussian's standard deviation of 0.98 meV, which is four spacings of the lower half of the modes. The modes have Bose–Einstein statistics, and the structure is frozen at every temperature. Anharmonicity, the long free paths of sound waves, any electrons' heat and a film's interfaces are left out.", "known_error": "It usually reads low, and it failed its check on films. For about 55 bulk oxide glasses at room temperature, it gave a median 0.8 of the measured value, and 0.65 to 1.1 for eight in ten. About a quarter of those were measured as diffusivities, which we multiplied by our own heat capacities. For 19 oxide and nitride films the median was 0.8 too, but that range was 0.5 to 1.6, and it predicted the changes between one laboratory's films no better than assuming none. In–Zn and In–Ga–Zn oxides read 0.45 to 0.75, and no oxide of Hf or Zr could be checked. Other temperatures are nearly unchecked, and the cold values can be much lower still, as Si₃N₄'s was at 100 K.", "at_300_k_w_per_m_k": 0.851, "along_x_y_and_z_at_300_k_w_per_m_k": [0.902, 0.836, 0.816], "by_temperature_w_per_m_k": {"100 K": 0.465, "150 K": 0.618, "200 K": 0.725, "250 K": 0.8, "300 K": 0.851, "400 K": 0.914, "500 K": 0.948, "600 K": 0.968}}, "dielectric_response": {"method": "Perturbation theory in r²SCAN+rVV10 by our DFT code, on a shifted 2×2×2 mesh, with the ions' part from the harmonic modes at Γ. One soft mode can dominate that part in a cell.", "known_error": "These weren't themselves checked against measurements. In 356 oxide cells both constants were a median 2% above those of a method in VASP, whose static constant erred by about 25% against measured oxides. That one was 1.6 to 1.8 times too high for five of nine films with much La or Zr, and only 0.4 to 0.6 of the four highest measured constants, those of Nb₂O₅, SrTa₂O₆, LaLuO₃ and a bismuth borate.", "electronic_dielectric_constant": 4.42, "static_dielectric_constant": 18.8, "mean_born_charges_e": {"In": 3.29, "O": -2.16, "Sn": 4.04, "Zn": 2.23, "Zr": 4.97}}, "run_times": ["r²SCAN+rVV10 relaxation, perturbation theory with a field and Allen–Feldman sums in our DFT code (104 atoms): 691 s on 16 vCPUs (AMD EPYC)."]}